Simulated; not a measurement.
{"formula": "KInGe", "space_group": "P4/nmm", "property": "electric field gradients and quadrupole couplings", "method": {"name": "r²SCAN", "program": "dft", "known_error": "In our tests on 74 crystals, 83 quadrupole couplings of various elements lay typically 10% from the measured ones, and within 25% four times in five, though small ones can be far off."}, "notes": ["The gradients are for atoms at rest. Vzz is the tensor's principal value of largest size. A coupling is the size of eQVzz/h, for the isotope's tabulated quadrupole moment Q (Stone, IAEA, INDC(NDS)-0833, 2021).", "Spin–orbit coupling is left out, which can move the gradients at and beside In. In our tests it moved some heavy elements' by next to nothing, and Bi's in Bi₂Se₃ by over half."], "caution": "Some of these results are doubtful; see the notes after them.", "structure": {"origin_choice": 2, "cell": {"a": 4.612, "c": 8.24}, "sites": [["K", "2c", 0.25, 0.25, 0.3473], ["In", "2a", 0.75, 0.25, 0], ["Ge", "2c", 0.25, 0.25, 0.7939]], "relaxed_in": "r²SCAN", "starting_structure": "a calculated one from the Alexandria database"}, "values": {"sites": {"K": {"Vzz_1e21_V_per_m2": 0.17, "asymmetry": 0.0, "isotope": "39K", "quadrupole_coupling_size_MHz": 0.255, "highest_NQR_line_MHz": 0.127}, "In": {"Vzz_1e21_V_per_m2": -5.35, "asymmetry": 0.0, "Vzz_axis": "along c", "isotope": "115In", "quadrupole_coupling_size_MHz": 99.9, "highest_NQR_line_MHz": 16.7}, "Ge": {"Vzz_1e21_V_per_m2": -3.45, "asymmetry": 0.0, "isotope": "73Ge", "quadrupole_coupling_size_MHz": 16.3, "highest_NQR_line_MHz": 2.72}}}, "ground_state": {"method": "r²SCAN", "program": "dft", "energy_above_hull_meV_per_atom": 16, "magnetic_order": "none"}, "notes_on_the_results": {"notes": ["By Löwdin's projections, In's p orbital along the axis of Vzz holds 0.70 electrons, and the two across it 0.59 each on average. These counts move charge from anions to cations, so they compare only between sites with like neighbours, and to about 0.03 electron. In our tests an imbalance of under 0.2 electron followed the gradient poorly.", "At K and Ge, a coarser mesh of k-points may change the gradient by up to a quarter, or by 0.04 × 10²¹ V/m² where it is small."]}, "run_times": {"this_property": ["r²SCAN single point with electric field gradients (6 atoms, 2,250 k-points): 9 s on 16 vCPUs (Intel Xeon).", "r²SCAN single point with electric field gradients (6 atoms, 1,152 k-points): 33 s on 4 vCPUs (Intel Xeon).", "r²SCAN single point (6 atoms, 486 k-points): 27 s on 4 vCPUs (Intel Xeon).", "Together these used 6.4 vCPU-minutes."]}}